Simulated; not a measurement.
{"formula": "W2Si", "space_group": "Fddd", "property": "relaxed structure and formation energy", "method": {"name": "r²SCAN", "program": "our DFT code", "known_error": "On alloys and other crystals with few anions or none in our tests, it missed measured formation enthalpies by 0.05 eV per atom and volumes by 1.5% on average. Its competing phases and elements may have used one too. Put on one zero, their energies agreed within 0.13 meV per atom in nine of ten, but about one magnetic run in fifty ended in another state."}, "notes": ["A learned potential took the relaxation's first steps, and DFT finished it. No distortion of lower symmetry was looked for, except any that an order of spins or orbitals brings, so the crystal may be unstable against one.", "The values with spin–orbit coupling rest on a further run, with no atom moved. All the others leave it out. In our tests on six compounds, our DFT code and VASP differed by 0.01 eV per atom on average in the coupling's effect on the formation energy.", "The hull is built from a list of measured and predicted phases of these elements, in the same method. Most of those were relaxed by a learned potential and then loosely by DFT, which in a few left the potential's cell as it was.", "In our tests the cohesive energies of 22 transition metals missed by 0.4 eV per atom on average, and a compound carries its elements' errors in proportion.", "The states at the Fermi level are averaged over about 0.1 eV.", "A label such as W1 counts that element's sites, in the structure's order.", "The formation energy is relative to bcc W and diamond Si.", "Our list of phases has no other structure of this formula, so none was compared."], "values": {"formation_energy_eV_per_atom": -0.158, "energy_above_hull_meV_per_atom": 0, "cohesive_energy_eV_per_atom": 7.03, "band_gap_eV": 0.0, "states_at_fermi_level_per_eV_per_atom": 0.39, "unenhanced_sommerfeld_coefficient_mJ_per_K2_per_mol_of_atoms": 0.92, "density_g_per_cm3": 15.21, "volume_Å3_per_atom": 14.4, "magnetic_order": "none", "formation_energy_with_spin_orbit_eV_per_atom": -0.136, "band_gap_with_spin_orbit_eV": 0.0, "states_at_fermi_level_with_spin_orbit_per_eV_per_atom": 0.41, "dimensions_of_bonding": 3, "is_polar": false, "nearest_neighbours_Å": {"Si–Si": 2.44, "W–Si": 2.53}, "neighbours": {"W1": "4 Si (2 at 2.53 and 2 at 2.54 Å) and 11 W at 2.77 to 3.18 Å", "W2": "4 Si (2 at 2.54 and 2 at 2.56 Å) and 11 W at 2.68 to 3.18 Å", "Si": "2 Si at 2.44 Å and 8 W (2 at 2.53, 4 at 2.54 and 2 at 2.56 Å)"}, "lowest_mixture_of_other_formulas": [{"formula": "W3Si4", "space_group": "I4/mmm", "share_of_atoms": 0.583, "formation_energy_eV_per_atom": -0.27, "structure_is_from": "Alexandria"}, {"formula": "W", "share_of_atoms": 0.417}], "energy_above_that_mixture_meV_per_atom": -1}, "structure": {"origin_choice": 2, "cell": {"a": 4.86, "b": 8.455, "c": 16.826}, "sites": [["W", "16f", 0.125, 0.2962, 0.125], ["W", "16g", 0.125, 0.125, 0.5453], ["Si", "16g", 0.125, 0.125, 0.001]], "relaxed_in": "r²SCAN", "before_relaxation": {"source": "a calculated one from the Open Quantum Materials Database", "space_group": "Fddd", "origin_choice": 2, "cell": {"a": 4.89, "b": 8.508, "c": 16.936}, "sites": [["W", "16f", 0.125, 0.2962, 0.125], ["W", "16g", 0.125, 0.125, 0.5455], ["Si", "16g", 0.125, 0.125, 0.0011]]}}, "notes_on_the_results": {"notes": ["The relaxed crystal is itself among the listed phases, one from OQMD.", "No lower state came from starting with parallel spins."]}, "run_times": {"relaxation_and_ground_state": ["The learned potential PET-MAD, first guess at the structure, which DFT may not use (12 atoms): 17 s on 4 vCPUs (AMD EPYC).", "Our DFT code, r²SCAN single point, 5 runs (12 atoms): from 7 s (240 k-points, light settings) to 25 s (480 k-points) on 4 vCPUs, summing to 73 s.", "Our DFT code, r²SCAN relaxation (12 atoms, 320 k-points, 5 steps): 28 s on 4 vCPUs (Intel Xeon Platinum 8375C).", "Our DFT code, r²SCAN single point with band energies (12 atoms, 320 k-points, bands at 229 k-points): 28 s on 4 vCPUs (Intel Xeon 6975P-C).", "Our DFT code, r²SCAN single point with density of states (12 atoms, 120 k-points, 960-point k-mesh for the density of states): 18 s on 4 vCPUs (Intel Xeon).", "Our DFT code, r²SCAN+SOC single point with density of states (12 atoms, 120 k-points, 960-point k-mesh for the density of states): 3 s on one H100 GPU.", "Together these used 11 vCPU-minutes and 3 s of an H100."]}}